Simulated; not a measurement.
{"formula": "CH4O2N2", "space_group": "P2_12_12_1", "property": "Bader charges", "method": {"name": "r²SCAN+rVV10, with Bader's analysis of the density", "program": "our DFT code", "known_error": "In our tests on over 100 crystals, our DFT code's and VASP's mean charges of an element differed by 0.01 e in the median, and by about 0.3 e at most, in perchlorates, where our DFT code's match a calculation with all the electrons."}, "notes": ["A Bader charge is not an oxidation state: in a salt it's usually smaller, and in an alloy it also counts how the atoms share the space.", "Our own script averages the atoms' charges, and gives any maximum of the density on a bond between two like atoms of a non-metal or metalloid to those atoms.", "The remaining notes are on the crystal's structure and ground state.", "In a crystal of molecules, the gap in r²SCAN+rVV10 was typically 35 to 45% narrower than by G₀W₀ in our tests."], "values": {"mean_charges_e": {"C": 2.17, "H": 0.52, "O": -1.29, "N": -0.84}, "mean_basin_volumes_Å3": {"C": 3.8, "H": 2.3, "O": 16.8, "N": 12.1}}, "structure": {"cell": {"a": 4.578, "b": 7.284, "c": 8.561}, "sites": [["C", "4a", 0.1151, 0.0161, 0.4952], ["H", "4a", 0.0609, 0.2228, 0.8531], ["H", "4a", 0.1559, 0.8491, 0.7718], ["H", "4a", 0.2133, 0.3446, 0.7037], ["H", "4a", 0.2981, 0.5128, 0.9147], ["O", "4a", 0.0431, 0.1249, 0.3869], ["O", "4a", 0.1493, 0.072, 0.0048], ["N", "4a", 0.0456, 0.3418, 0.7864], ["N", "4a", 0.0839, 0.5005, 0.882]], "relaxed_in": "r²SCAN+rVV10", "starting_structure": "a measured one from the Crystallography Open Database"}, "ground_state": {"method": "r²SCAN+rVV10", "program": "our DFT code", "energy_above_hull_meV_per_atom": 133, "magnetic_order": "none"}, "run_times": {"this_property": ["Our DFT code, r²SCAN+rVV10 single point with Bader charges (36 atoms, 144 k-points): 21 s on 16 vCPUs (Intel Xeon)."]}}